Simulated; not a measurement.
{"reaction": "Fe(acac)3 + HF → FeF(acac)2 + Hacac", "what": "Exchange of acac in tris(acetylacetonato)iron with HF, in the gas", "ligands": {"acac": "acetylacetonato"}, "about": "Each species is calculated as one uncharged molecule in vacuum, in its lowest form found, whatever its form in a real solid, liquid or vapour. Molecules are chosen to fill series, and some have never been made.", "series": ["Exchange of acac in M(acac)3 with HF, in the gas", "Exchange of acac in Fe(acac)3 with a co-reactant, in the gas"], "method": {"program": "The DFT code, in Gaussian basis sets, with all electrons and scalar relativity (X2C).", "structures": "Shapes, conformers and spins were searched with the learned potential OrbMol-v2. The lowest few of each spin were then relaxed in PBE0-D3(BJ), which also gave the harmonic vibrations. That used x2c-TZVPPall on C and H, and the energies' basis on other atoms.", "energies": "Single points on those structures, each with a search for lower electronic states, in x2c-TZVPPall (quadruple zeta from K on) with added diffuse functions, and with no counterpoise correction. Open shells are unrestricted, and so is a singlet where that lowers it. Each species has the spin that is lowest in ωB97M-V, which is the main method. ωB97M(2) is a double hybrid. Its second-order term can fail badly for a partly filled d shell, above all in the first row.", "thermal_terms": "An ideal gas at 1 bar, of rigid rotors with PBE0-D3(BJ)'s unscaled harmonic vibrations. The entropy of modes under about 100 cm⁻¹ is damped by Grimme's formula. Only one conformer counts, so entropies and free energies of floppy molecules are rough. All the methods share these terms, and the spin–orbit shift.", "charges_and_bond_orders": "Intrinsic charges and spin populations come from the DFT code's own form of intrinsic atomic orbitals, and bond orders are Wiberg–Mayer indices in similar orbitals.", "spin_orbit_coupling": "Only degenerate radicals' first-order lowering is counted, from their PBE0 orbitals, or for a free atom from the DFT code's built-in PBE atom."}, "check_against_measurements": "This reaction counts as unchecked, as the check had too few cases like it. On 30 measured exchange enthalpies (nearly all the mean, per ligand, of replacing all of a centre's halides, methyls or hydrides with HF or water), ωB97M-V is off by a mean of 5 kJ/mol (11%), and passes the marks that were set beforehand.", "check_of_the_search": "Of 139 random reactions that were searched again, with 2.5 times the effort and other random starts, 0 of 263 species and 2 of 32 saddles came out over 4 kJ/mol lower. The largest fall in a barrier was 41 kJ/mol (13%). The reaction enthalpies moved by a mean of 0.1 kJ/mol (0.04%). That leaves out 1 whose repeat hadn't ended.", "doubts": ["Some of these results are doubtful; see the notes after them."], "products_less_reactants": {"enthalpy_at_298_K_kJ_per_mol": {"ωB97M-V": 11.7, "PBE0-D3(BJ)": 4.1}, "its_parts_kJ_per_mol": {"ωB97M-V electronic energy": 11.4, "spin–orbit shift": 0.0, "PBE0-D3(BJ) zero-point energy": 5.7, "heating to 298 K": -5.5}, "PBE0-D3(BJ)_entropy_at_298_K_J_per_mol_K": 57, "ωB97M-V_Gibbs_energy_at_1_bar_kJ_per_mol": {"298 K": -5, "500 K": -18, "700 K": -30}, "D3(BJ)_dispersion's_part_of_PBE0's_value_kJ_per_mol": 16.5}, "barrier": {"path": "One step, in the reactant's spin, in which one molecule of the co-reactant binds to the centre, and passes a hydrogen to the leaving ligand's donor atom. No other mechanism was searched, and one may be faster. Any complex of the two reactants isn't calculated here. Where a Lewis acid meets a base such as NH3 or H2O, the barrier from their complex can be higher by 100 kJ/mol or more.", "search": "It's the lowest found in 32 tries with the learned potential OrbMol-v2, refined in ωB97M-V. Only the potential's own saddle, which lies close by, was followed downhill to both sides.", "check_against_measurements": "This kind of step is unchecked, as the check had no such case. A check on 9 measured activation energies (of β-hydride elimination from alkyls of B, Al and Ga, and of the decay of SiH4, Si2H6 and GeH4) missed its marks, as only 5 gave a saddle in PBE0. With ωB97M-V added for such saddles, 9 of the same cases give one, and ωB97M-V is off by a mean of 10 kJ/mol (6.3%), and most on Si2H6, whose saddle lies under its products. Its changes between like molecules are 83% off, and too few are clear for a verdict.", "notes": ["PBE0-D3(BJ) gave no saddle here that could be followed down to both sides, so for this barrier the structures and vibrations of the saddle and the reactants are ωB97M-V's."], "from_the_separate_reactants_to_the_saddle_without_tunnelling": {"enthalpy_at_298_K_kJ_per_mol": {"ωB97M-V": 30.8, "PBE0-D3(BJ)": 27.8, "r²SCAN-D4": 19.3, "ωB97M(2)": 37.5}, "agreement": "The 4 values agree on its sign. They span 18 kJ/mol, or 59% of ωB97M-V's.", "its_parts_kJ_per_mol": {"ωB97M-V electronic energy": 36.2, "spin–orbit shift": 0.0, "ωB97M-V zero-point energy": 0.8, "heating to 298 K": -6.2}, "ωB97M-V_entropy_at_298_K_J_per_mol_K": -168, "ωB97M-V_Gibbs_energy_at_1_bar_kJ_per_mol": {"298 K": 81, "500 K": 116, "700 K": 151}, "D3(BJ)_dispersion's_part_of_PBE0's_value_kJ_per_mol": -22.6}, "saddle_in_ωB97M-V_with_PBE0's_charges_and_orders": {"imaginary_wavenumber_cm⁻¹": 358, "breaking": [{"bond": "F–H", "length_Å": 1.181, "order": 0.34}, {"bond": "Fe–O", "length_Å": 2.505, "order": 0.09}], "forming": [{"bond": "O–H", "length_Å": 1.145, "order": 0.47}, {"bond": "Fe–F", "length_Å": 2.092, "order": 0.21}], "moving_hydrogen's_intrinsic_charge_e": 0.41, "centre's_intrinsic_charge_e": 1.85, "atoms_Å": "Fe 0.000 0.000 0.000; C 2.442 2.794 -2.121; C 1.199 2.212 -1.509; O 1.267 0.993 -1.194; C 0.065 3.020 -1.339; C -1.136 2.547 -0.826; C -2.329 3.455 -0.741; O -1.337 1.359 -0.409; H 2.766 2.159 -2.944; H 3.231 2.783 -1.368; H 2.294 3.811 -2.474; H 0.116 4.048 -1.661; H -2.624 3.545 0.304; H -3.161 2.995 -1.274; H -2.130 4.441 -1.151; C -0.120 -0.787 4.400; C -0.820 -0.828 3.079; O -0.793 0.251 2.362; C -1.495 -1.935 2.636; C -1.997 -2.031 1.303; C -2.900 -3.188 0.961; O -1.710 -1.254 0.373; H -0.471 0.065 4.980; H -0.262 -1.703 4.966; H 0.947 -0.642 4.214; H -1.653 -2.766 3.307; H -2.306 -3.937 0.433; H -3.677 -2.843 0.282; H -3.343 -3.645 1.842; C 1.921 -3.423 1.668; C 1.234 -2.595 0.620; O 1.138 -1.355 0.892; C 0.765 -3.195 -0.545; C 0.199 -2.470 -1.608; C -0.192 -3.187 -2.869; O -0.010 -1.229 -1.599; H 2.021 -4.465 1.376; H 1.347 -3.356 2.593; H 2.906 -2.999 1.862; H 0.916 -4.255 -0.672; H 0.086 -4.238 -2.855; H -1.271 -3.096 -2.996; H 0.278 -2.692 -3.718; F 0.934 1.280 1.367; H 0.153 0.859 2.146"}}, "repeat_with_ωB97M-V's_structures": {"reaction": {"enthalpy_at_298_K_kJ_per_mol": {"ωB97M-V": 15.4, "PBE0-D3(BJ)": 3.3, "r²SCAN-D4": 9.6, "ωB97M(2)": 19.4}, "change_from_the_first_kJ_per_mol": {"ωB97M-V electronic energy": 0.1, "zero-point energy": 3.7}}}, "rates": {"method": "Transition-state theory for this one path, with no tunnelling or recrossing, for a free precursor molecule in 100 Pa of the co-reactant. It's capped where the step or its reverse would outrun the collisions of hard spheres 5 Å across. Where the two bind by over about 90 kJ/mol, most of the precursor can be held as their complex, and reacts more slowly than this. It's the forward rate alone, in the high-pressure limit, so a small molecule at a reactor's pressure can be far slower, and a surface far faster. The rates aren't checked against measurements, and an error of 10 kJ/mol changes one 8-fold at 300 °C. The methods share their entropies, whose error can be tenfold too, and isn't in the spread.", "200 °C": {"log10_of_the_rate_per_s": {"ωB97M-V": -2.3, "PBE0-D3(BJ)": -2.0, "r²SCAN-D4": -1.0, "ωB97M(2)": -3.0}, "spread_across_methods_in_powers_of_ten": 2.0, "in_ωB97M-V": {"set_by": "the saddle", "ΔH_kJ_per_mol": 30, "log10_of_the_prefactor_of_exp(−ΔH/RT)_per_s": 1.0}}, "300 °C": {"log10_of_the_rate_per_s": {"ωB97M-V": -1.7, "PBE0-D3(BJ)": -1.4, "r²SCAN-D4": -0.6, "ωB97M(2)": -2.3}, "spread_across_methods_in_powers_of_ten": 1.7, "in_ωB97M-V": {"set_by": "the saddle", "ΔH_kJ_per_mol": 29, "log10_of_the_prefactor_of_exp(−ΔH/RT)_per_s": 1.0}}, "400 °C": {"log10_of_the_rate_per_s": {"ωB97M-V": -1.2, "PBE0-D3(BJ)": -1.0, "r²SCAN-D4": -0.3, "ωB97M(2)": -1.7}, "spread_across_methods_in_powers_of_ten": 1.4, "in_ωB97M-V": {"set_by": "the saddle", "ΔH_kJ_per_mol": 29, "log10_of_the_prefactor_of_exp(−ΔH/RT)_per_s": 1.1}}}, "species": [{"species": "Fe(acac)3", "name": "tris(acetylacetonato)iron", "formula": "C15H21FeO6", "spin": "sextet", "⟨S²⟩_in_ωB97M-V": 8.756, "spins_tried": ["doublet", "quartet", "sextet"], "electronic_energies_of_other_low_spins_over_this_one_kJ_per_mol": {"doublet": {"ωB97M-V": 34.7, "PBE0-D3(BJ)": 64.7, "r²SCAN-D4": 13.4, "ωB97M(2)": -22.7}, "quartet": {"ωB97M-V": 64.5, "PBE0-D3(BJ)": 78.9, "r²SCAN-D4": 54.9, "ωB97M(2)": 40.4}}, "starts_relaxed": {"by the learned potential": 102, "by DFT, until clearly higher": 5}, "in_PBE0-D3(BJ)": {"bonds_to_the_centre": [{"ligand": "acac", "count": 3, "binds": "by 2 of its 2 possible donor atoms", "distances_Å": {"Fe–O": [2.007, 2.017]}, "sum_of_those_bonds'_orders": 0.62, "ligand's_intrinsic_charge_e": -0.61}], "angles_degrees": {"O–Fe–O": [87, 89, 91, 93, 94, 175, 176]}, "centre's_charge_e": {"intrinsic": 1.85, "Bader": 2.0}, "centre's_intrinsic_spin_population": 4.28, "dipole_moment_D": 0.39, "highest_filled_level_eV": -6.39, "orbital_gap_eV": 3.95, "zero_point_energy_kJ_per_mol": 890.7, "entropy_at_298_K_J_per_mol_K": 743, "strongest_harmonic_infrared_bands_[cm⁻¹,km/mol]": [[1439, 233], [1449, 339], [1505, 233], [1578, 1184], [1649, 1999]], "atoms_Å": "Fe 0.000 0.000 0.000; C 2.754 3.144 -1.080; C 1.433 2.463 -0.881; O 1.494 1.266 -0.483; C 0.252 3.163 -1.141; C -1.023 2.612 -0.998; C -2.227 3.442 -1.328; O -1.265 1.436 -0.604; H 3.348 2.567 -1.791; H 3.297 3.143 -0.133; H 2.648 4.166 -1.438; H 0.330 4.184 -1.483; H -2.874 3.496 -0.450; H -2.796 2.942 -2.115; H -1.965 4.447 -1.651; C -0.115 0.851 4.225; C -0.517 0.223 2.924; O 0.073 0.668 1.900; C -1.492 -0.778 2.916; C -1.959 -1.395 1.753; C -3.050 -2.419 1.848; O -1.539 -1.156 0.586; H -0.272 1.929 4.163; H -0.668 0.450 5.072; H 0.954 0.690 4.377; H -1.930 -1.069 3.858; H -3.373 -2.591 2.873; H -2.696 -3.356 1.414; H -3.900 -2.088 1.248; C 2.957 -3.119 0.427; C 1.916 -2.276 -0.246; O 1.371 -1.401 0.484; C 1.614 -2.500 -1.592; C 0.653 -1.778 -2.302; C 0.389 -2.115 -3.739; O -0.043 -0.835 -1.829; H 3.384 -3.867 -0.238; H 2.511 -3.612 1.293; H 3.749 -2.468 0.802; H 2.148 -3.283 -2.109; H 1.019 -2.925 -4.100; H -0.661 -2.392 -3.850; H 0.552 -1.225 -4.349"}}, {"species": "HF", "name": "hydrogen fluoride", "formula": "HF", "smiles": "F", "spin": "singlet"}, {"species": "FeF(acac)2", "name": "bis(acetylacetonato)fluoroiron", "formula": "C10H14FFeO4", "spin": "sextet", "⟨S²⟩_in_ωB97M-V": 8.757, "spins_tried": ["doublet", "quartet", "sextet"], "electronic_energies_of_other_low_spins_over_this_one_kJ_per_mol": {"quartet": {"ωB97M-V": 74.2, "PBE0-D3(BJ)": 76.7, "r²SCAN-D4": 59.4, "ωB97M(2)": 50.8}}, "starts_relaxed": {"by the learned potential": 74, "by DFT, until clearly higher": 6}, "in_PBE0-D3(BJ)": {"bonds_to_the_centre": [{"ligand": "F", "count": 1, "distances_Å": {"Fe–F": 1.781}, "bond_order": 0.56, "relaxed_force_constant_N_per_m": 359, "ligand's_intrinsic_charge_e": -0.67}, {"ligand": "acac", "count": 2, "binds": "by 2 of its 2 possible donor atoms", "distances_Å": {"Fe–O": [1.972, 1.974]}, "sum_of_those_bonds'_orders": 0.68, "ligand's_intrinsic_charge_e": -0.59}], "angles_degrees": {"F–Fe–O": [105, 106, 107], "O–Fe–O": [85, 86, 87, 147, 149]}, "centre's_charge_e": {"intrinsic": 1.85, "Bader": 1.96}, "centre's_intrinsic_spin_population": 4.24, "dipole_moment_D": 3.51, "highest_filled_level_eV": -6.86, "orbital_gap_eV": 4.47, "zero_point_energy_kJ_per_mol": 598.3, "entropy_at_298_K_J_per_mol_K": 606, "strongest_harmonic_infrared_bands_[cm⁻¹,km/mol]": [[464, 165], [1446, 364], [1473, 176], [1583, 915], [1642, 1262]], "atoms_Å": "Fe 0.000 0.000 0.000; F 0.228 0.677 1.631; C 3.524 -2.335 -0.587; C 2.080 -2.069 -0.300; O 1.697 -0.876 -0.491; C 1.253 -3.102 0.140; C -0.106 -2.921 0.400; C -0.943 -4.078 0.847; O -0.716 -1.818 0.282; H 3.793 -3.379 -0.437; H 4.135 -1.704 0.060; H 3.742 -2.044 -1.617; H 1.678 -4.086 0.267; H -1.791 -4.188 0.168; H -0.380 -5.008 0.886; H -1.351 -3.857 1.835; C 0.711 3.397 -2.488; C -0.090 2.347 -1.785; O 0.581 1.420 -1.242; C -1.483 2.427 -1.765; C -2.285 1.468 -1.148; C -3.775 1.600 -1.185; O -1.843 0.449 -0.538; H 0.084 4.147 -2.966; H 1.371 3.880 -1.765; H 1.348 2.920 -3.235; H -1.960 3.257 -2.264; H -4.148 1.673 -0.161; H -4.203 0.695 -1.618; H -4.102 2.469 -1.753"}}, {"species": "Hacac", "name": "acetylacetone (enol)", "formula": "C5H8O2", "smiles": "CC(=O)/C=C(/C)O", "spin": "singlet"}], "notes_on_the_results": {"doubts": ["The methods disagree on the spin of Fe(acac)3: the doublet is lower in ωB97M(2). Every value is for the sextet."]}, "run_times": ["search over shapes, conformers and spins, with the learned potential OrbMol-v2, 4 runs (2 to 43 atoms): 10 to 1,501 s each on 4 vCPUs (AMD EPYC).", "PBE0-D3(BJ) relaxations and vibrations, in the DFT code (43 atoms): 5,904 s on 32 vCPUs (AMD EPYC).", "single points in four functionals, with PBE0's charges and bond orders, in the DFT code, 6 runs (43 to 45 atoms): 356 to 680 s each on 32 vCPUs (AMD EPYC).", "PBE0-D3(BJ) relaxations and vibrations, in the DFT code, 2 runs (2 to 15 atoms): 4 to 47 s each on 4 vCPUs (AMD EPYC).", "single points in four functionals, with PBE0's charges and bond orders, in the DFT code, 4 runs (2 to 15 atoms): 6 to 73 s each on 4 vCPUs (AMD EPYC).", "PBE0-D3(BJ) relaxations and vibrations, in the DFT code (30 atoms): 3,351 s on 16 vCPUs (AMD EPYC).", "single points in four functionals, with PBE0's charges and bond orders, in the DFT code, 3 runs (30 atoms): 272 to 690 s each on 16 vCPUs (AMD EPYC, Intel Xeon).", "search for the saddle point, with the learned potential OrbMol-v2 (45 atoms): 1,986 s on 4 vCPUs (AMD EPYC).", "PBE0-D3(BJ) saddle search and vibrations, in the DFT code (45 atoms): 169 s on 32 vCPUs (Intel Xeon).", "ωB97M-V saddle search, relaxations and vibrations, in the DFT code (43 atoms): 198 s on one H200.", "ωB97M-V relaxation and vibrations, in the DFT code, 2 runs (30 to 43 atoms): 527 to 1,287 s each on 32 vCPUs (AMD EPYC).", "ωB97M-V relaxation and vibrations, in the DFT code (2 atoms): 7 s on 4 vCPUs (AMD EPYC).", "ωB97M-V relaxation and vibrations, in the DFT code (15 atoms): 200 s on 8 vCPUs (Intel Xeon)."]}